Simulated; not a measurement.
{"formula": "NbNi3Au2", "space_group": "Cmmm", "property": "Bader charges", "method": {"name": "r²SCAN, with Bader's analysis of the density", "program": "our DFT code", "known_error": "In our tests on over 100 crystals, our DFT code's and VASP's mean charges of an element differed by 0.01 e in the median, and by about 0.3 e at most, in perchlorates, where our DFT code's match a calculation with all the electrons."}, "notes": ["Sites are numbered by element in the order of the structure's list, and are given only where an element's atoms differ by 0.05 e or more.", "A Bader charge is not an oxidation state: in a salt it's usually smaller, and in an alloy it also counts how the atoms share the space.", "Our own script averages the atoms' charges, and gives any maximum of the density on a bond between two like atoms of a non-metal or metalloid to those atoms.", "Electrons between the atoms, as in an electride, count as an atom's unless the density has a maximum there.", "The values leave out spin–orbit coupling."], "values": {"mean_charges_e": {"Nb": 1.39, "Ni": -0.04, "Au": -0.63}, "charges_of_unlike_sites_e": {"Ni1": -0.17, "Ni2": 0.02}, "mean_basin_volumes_Å3": {"Nb": 12.4, "Ni": 11.6, "Au": 18.1}}, "structure": {"cell": {"a": 3.931, "b": 11.95, "c": 3.547}, "sites": [["Nb", "2a", 0, 0, 0], ["Ni", "2c", 0.5, 0, 0.5], ["Ni", "4j", 0, 0.1547, 0.5], ["Au", "4i", 0, 0.3349, 0]], "relaxed_in": "r²SCAN", "starting_structure": "a calculated one from the Alexandria database"}, "ground_state": {"method": "r²SCAN", "program": "our DFT code", "energy_above_hull_meV_per_atom": 94, "magnetic_order": "none"}, "run_times": {"this_property": ["Our DFT code, r²SCAN single point with Bader charges (6 atoms, 1,080 k-points): 42 s on 4 vCPUs (Intel Xeon)."]}}